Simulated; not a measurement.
{"material": "amorphous As₂₈Ge₁₇Se₅₅", "family": "selector and phase-change alloys", "design": {"base": "Se", "second": "As", "second_percent": 28, "third": "Ge", "third_percent": 17, "fourth": null, "fourth_percent": 0}, "nominal_atomic_percent": {"As": 28.0, "Ge": 17.0, "Se": 55.0}, "method": "One cell of this glass, which learned potentials quenched from the melt and DFT then relaxed. One cell's values scatter about the glass's. The melts were cooled under a load, which was chosen to bring six trial glasses near their measured densities. So fast a quench leaves more disorder than a real glass has, and the composition may really crystallise or unmix. VASP then calculated the cells in r²SCAN+rVV10 at one k-point, without spin. A cell counts as relaxed if no force is over 0.15 eV/Å. A learned potential proposes how the ions follow a strain or a field, and directions in which it slides are pinned. That can leave one cell's modulus a fifth too high. The moduli are Voigt's averages, an upper bound. Neighbours are counted within 0.4 Å of the sum of their covalent radii but not across four-membered rings, and their means are over the atoms. The mean bond length averages each kind of bond's median. The formation energy is from the elements' crystals and molecules, whose runs had their own cutoff and k-meshes, with no correction. The electrons' responses are plain r²SCAN's. The spectrum is of independent electrons on a finer mesh, with the empty bands raised by HSE06's shift. Tauc's line is fitted where α is 100,000 to 400,000 per cm. The index is at 1550 nm, from that spectrum alone. The index leaves out the defects' absorption, below the Tauc gap or under 0.25 eV in r²SCAN. A nearly gapless cell's index can be a fifth from the others'.", "check_against_measurements": {"summary": "Against measurements on chalcogenide films and glasses, this method's mean error, and its root-mean-square error in a change, were: density 3% low and 4% (32 cases, and 1 with no value); Young's modulus 14% low and 20% (32 cases); index 7% high and 11% (18 cases); dielectric constant κ 4% high and 24% (8 cases, and 2 with no value); Tauc gap 22% low and 29% (27 cases). Over amorphous materials of all sorts, they were 1% high and 2% for 50 bond lengths, and 1% high and 13% for 53 coordination numbers. Between like materials the Tauc gap did no better than predicting no change. There were too few cases to judge dielectric constant κ. No formation energy or thermal conductivity was compared.", "properties": {"density": {"bar": "met", "least_change_taken_as_resolved": "10%"}, "Young's modulus": {"bar": "missed, with an error in a change of 20%, against a bar of 13% and 44% for predicting no change", "least_change_taken_as_resolved": "22%"}, "refractive index": {"bar": "missed, with an error in a change of 11%, against a bar of 3.5% and 22% for predicting no change", "least_change_taken_as_resolved": "13%"}, "mean bond length": {"bar": "missed, with an error in a change of 2.7% among films, against a bar of 2% and 22% for predicting no change", "least_change_taken_as_resolved": "4%"}, "mean coordination number": {"bar": "missed, with an error in a change of 13% (15% among films), against a bar of 10% and 69% for predicting no change", "least_change_taken_as_resolved": "17%"}}, "failed": {"Tauc gap, between like materials": "an error in a change of 29%, against a bar of 9% and 24% for predicting no change"}}, "atoms_in_the_cell": {"As": 28, "Ge": 17, "Se": 55}, "density_g_per_cm3": 4.244, "youngs_modulus_gpa": 15.315, "mean_coordination": 2.62, "mean_bond_length_angstrom": 2.415, "formation_energy_ev_per_atom": -0.096, "static_dielectric_constant": 9.28, "refractive_index": 2.704, "tauc_gap_ev": 1.496, "bulk_modulus_gpa": 12.256, "shear_modulus_gpa": 5.928, "electronic_dielectric_constant": 7.082, "hse06_gap_between_levels_at_gamma_ev": 0.611, "failures": [], "structure_from_the_learned_potential": {"cubic_cell_side_angstrom": 14.382, "positions_angstrom": {"As": [[2.183, 2.716, 7.966], [11.599, 1.633, 5.234], [0.518, 3.846, 13.099], [3.253, 11.775, 9.399], [3.148, 0.372, 14.137], [8.807, 13.213, 9.477], [5.571, 11.977, 6.507], [7.473, 0.689, 8.528], [3.911, 2.588, 0.587], [8.98, 2.665, 8.555], [11.162, 12.09, 11.421], [4.061, 11.442, 4.567], [3.413, 13.445, 1.877], [5.27, 10.086, 2.599], [7.016, 3.665, 7.345], [13.25, 2.223, 14.331], [13.04, 7.056, 4.412], [13.044, 2.967, 10.043], [10.977, 1.931, 2.841], [12.705, 7.035, 12.382], [1.8, 4.297, 6.025], [7.635, 10.922, 2.349], [14.197, 10.603, 12.321], [0.925, 3.89, 9.752], [2.949, 10.146, 11.295], [8.228, 8.809, 3.545], [8.146, 9.701, 0.232], [6.005, 5.987, 9.848]], "Ge": [[6.238, 4.253, 2.714], [2.782, 13.529, 5.29], [11.778, 13.994, 0.268], [0.138, 8.908, 3.766], [2.669, 9.591, 5.411], [4.859, 13.974, 11.03], [6.56, 1.35, 3.187], [9.346, 11.33, 6.569], [11.676, 8.525, 5.876], [12.664, 8.289, 0.973], [10.07, 8.252, 8.413], [5.697, 8.139, 12.403], [8.508, 3.574, 5.371], [5.127, 5.544, 13.861], [10.461, 5.117, 10.657], [0.336, 1.327, 7.136], [3.061, 6.644, 7.571]], "Se": [[5.907, 8.602, 4.333], [12.283, 9.049, 8.137], [11.255, 8.631, 13.491], [5.766, 13.591, 2.551], [1.805, 3.785, 0.716], [3.592, 5.661, 9.63], [11.417, 5.018, 12.841], [5.237, 13.881, 13.381], [13.047, 3.087, 2.128], [0.828, 9.243, 10.579], [4.858, 3.4, 12.935], [8.708, 3.514, 10.795], [1.973, 11.392, 13.095], [13.481, 12.533, 11.028], [12.919, 1.036, 8.658], [4.735, 14.266, 6.481], [2.37, 8.062, 3.602], [5.956, 10.128, 13.621], [10.396, 13.146, 7.66], [8.369, 9.915, 8.211], [2.6, 13.91, 10.313], [6.138, 1.47, 10.365], [11.458, 7.062, 2.63], [11.278, 13.928, 2.553], [2.135, 0.421, 3.377], [3.651, 8.935, 7.494], [3.617, 7.162, 13.019], [7.954, 5.354, 3.88], [10.282, 14.304, 11.02], [8.118, 7.624, 1.447], [7.579, 12.207, 5.194], [14.127, 0.003, 14.359], [13.673, 10.194, 1.949], [10.967, 11.966, 13.847], [4.013, 5.32, 5.885], [9.884, 7.031, 6.399], [9.608, 7.368, 10.565], [5.614, 11.99, 9.985], [7.192, 6.382, 13.043], [10.85, 3.894, 5.659], [10.906, 10.593, 4.902], [0.418, 10.34, 5.635], [1.62, 2.401, 11.59], [5.978, 8.403, 10.066], [0.767, 6.208, 7.144], [7.017, 6.056, 7.669], [4.774, 5.838, 1.792], [14.297, 6.979, 14.2], [0.921, 13.416, 6.772], [11.03, 1.642, 13.616], [13.907, 2.26, 5.085], [7.271, 2.627, 1.311], [8.334, 1.228, 4.788], [4.967, 2.819, 4.125], [12.016, 4.852, 8.921]]}}, "structure_relaxed_by_dft": {"cubic_cell_side_angstrom": 14.428, "positions_angstrom": {"As": [[2.166, 2.722, 8.094], [11.583, 1.768, 5.413], [0.557, 3.9, 13.113], [3.219, 11.833, 9.191], [3.054, 0.358, 14.122], [8.801, 13.325, 9.585], [5.545, 11.917, 6.251], [7.478, 0.715, 8.532], [3.878, 2.546, 0.565], [8.986, 2.706, 8.577], [10.982, 12.111, 11.66], [4.335, 11.316, 4.123], [3.429, 13.444, 1.82], [5.766, 9.577, 2.983], [6.965, 3.668, 7.412], [13.223, 2.29, 14.419], [13.102, 7.093, 4.514], [13.074, 3.104, 10.182], [11.218, 1.886, 2.942], [12.675, 7.091, 12.366], [1.859, 4.267, 6.082], [7.857, 10.855, 2.37], [14.227, 10.542, 12.311], [0.931, 3.992, 9.807], [2.94, 10.185, 11.128], [8.788, 8.789, 3.491], [8.125, 9.599, 0.21], [6.022, 6.074, 9.899]], "Ge": [[6.15, 4.218, 2.731], [2.53, 13.166, 5.31], [11.762, 14.056, 0.399], [0.188, 8.877, 3.773], [2.906, 9.58, 5.101], [4.777, 14.048, 10.925], [6.56, 1.282, 3.133], [9.369, 11.451, 6.64], [11.711, 8.63, 5.895], [12.707, 8.25, 0.983], [10.096, 8.347, 8.443], [5.65, 8.244, 12.451], [8.372, 3.574, 5.362], [5.077, 5.591, 13.902], [10.443, 5.184, 10.649], [0.229, 1.419, 7.305], [3.176, 6.724, 7.479]], "Se": [[6.84, 8.683, 4.935], [12.337, 9.075, 8.171], [11.26, 8.646, 13.574], [5.886, 13.613, 2.328], [1.826, 3.865, 0.668], [3.623, 5.816, 9.604], [11.419, 5.063, 12.816], [5.148, 14.01, 13.297], [13.43, 2.749, 2.339], [0.788, 9.302, 10.464], [4.881, 3.425, 12.995], [8.689, 3.584, 10.805], [1.958, 11.454, 12.916], [13.302, 12.453, 11.138], [12.94, 1.117, 8.922], [4.593, 14.134, 6.355], [2.344, 7.933, 3.438], [5.897, 10.152, 13.798], [10.421, 13.241, 7.791], [8.403, 10.021, 8.284], [2.534, 13.94, 10.15], [6.094, 1.504, 10.33], [11.664, 6.858, 2.622], [11.542, 13.921, 2.743], [2.13, 0.261, 3.32], [3.901, 8.942, 7.227], [3.57, 7.206, 13.038], [7.767, 5.39, 3.96], [10.224, 14.363, 11.213], [8.071, 7.559, 1.5], [7.687, 12.413, 5.233], [14.013, 0.044, 14.118], [13.667, 10.152, 1.99], [10.823, 12.056, 14.095], [4.078, 5.251, 5.876], [9.868, 7.162, 6.396], [9.641, 7.453, 10.6], [5.568, 12.081, 9.848], [7.137, 6.463, 13.097], [10.701, 3.996, 5.669], [11.005, 10.752, 5.013], [0.677, 10.38, 5.53], [1.681, 2.48, 11.615], [6.016, 8.506, 10.111], [0.869, 6.241, 7.098], [7.086, 6.067, 7.731], [4.675, 5.794, 1.794], [14.315, 7.012, 14.155], [0.563, 13.622, 6.736], [10.912, 1.714, 13.99], [13.797, 2.718, 5.454], [7.273, 2.669, 1.321], [8.34, 1.243, 4.755], [4.923, 2.689, 4.101], [12.007, 4.878, 8.92]]}}, "run_times": ["melt and quench on a learned NEP in LAMMPS, and an anneal on PET-MAD-S 1.6, 6 runs (100 atoms): 1,103 to 1,151 s each on 4 vCPUs (AMD EPYC).", "r²SCAN+rVV10 relaxation in VASP, 6 runs (100 atoms): 628 to 1,268 s each on 16 vCPUs (AMD EPYC, Intel Xeon).", "r²SCAN response to a field in VASP, 4 runs (100 atoms): 1,209 to 2,329 s each on 16 vCPUs (AMD EPYC, Intel Xeon).", "r²SCAN+rVV10 force constants in VASP, 4 runs (100 atoms): 415 to 793 s each on 16 vCPUs (AMD EPYC, Intel Xeon).", "r²SCAN+rVV10 elastic constants in VASP, 6 runs (100 atoms): 778 to 972 s each on 16 vCPUs (AMD EPYC, Intel Xeon).", "HSE06 levels in VASP, 4 runs (100 atoms): 146 to 194 s each on 16 vCPUs (AMD EPYC, Intel Xeon).", "r²SCAN optical spectrum in VASP, 4 runs (100 atoms): 339 to 543 s each on 16 vCPUs (AMD EPYC, Intel Xeon)."]}